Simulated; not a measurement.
{"formula": "Tl2PbTcBr8", "space_group": "P2/m", "property": "electric field gradients and quadrupole couplings", "method": {"name": "r²SCAN+rVV10", "program": "dft", "known_error": "In our tests on 74 crystals, none a known magnet or with a U, 83 quadrupole couplings lay typically 10% from the measured ones, but small ones can be far off, and in four salts with nearly degenerate d orbitals Fe's Mössbauer splittings were mostly 1.6 to 3 times too large."}, "notes": ["The gradients are for atoms at rest. Vzz is the tensor's principal value of largest size. A coupling is the size of eQVzz/h, for the isotope's tabulated quadrupole moment Q (Stone, IAEA, INDC(NDS)-0833, 2021). A site's number counts its element's sites in the structure's order.", "Spin–orbit coupling is left out, which can move the gradients at and beside Tl and Pb. In our tests it moved some heavy elements' by next to nothing, and Bi's in Bi₂Se₃ by over half.", "We haven't compared a gradient at Tl and Pb with measurement, so the known error doesn't cover it.", "The gradients are those of the magnetic state, whose order, uneven filling of the orbitals or slight distortion can give a site a gradient or an asymmetry that the structure's symmetry forbids. Where it makes a site's atoms differ, the largest is given. An NQR line leaves out the hyperfine field of that order, which would split it.", "The remaining notes are on the crystal's structure and ground state.", "Without a U, the gap in r²SCAN+rVV10 of a compound with moments on an open d shell can be several times too narrow.", "r²SCAN+rVV10 can choose the wrong magnetic order, or give one to a crystal that really has none."], "caution": "Some of these results are doubtful; see the notes after them.", "structure": {"cell": {"a": 6.267, "b": 8.462, "c": 7.786, "beta": 87.39}, "sites": [["Tl", "2i", 0, 0.2681, 0], ["Pb", "1g", 0.5, 0, 0.5], ["Tc", "1h", 0.5, 0.5, 0.5], ["Br", "2m", 0.2294, 0, 0.1943], ["Br", "2n", 0.3228, 0.5, 0.2198], ["Br", "4o", 0.2455, 0.2893, 0.6159]], "relaxed_in": "r²SCAN+rVV10", "starting_structure": "a calculated one from the Alexandria database"}, "values": {"sites": {"Tl": {"Vzz_1e21_V_per_m2": 10.7, "asymmetry": 0.2}, "Pb": {"Vzz_1e21_V_per_m2": 17.9, "asymmetry": 0.61}, "Tc": {"Vzz_1e21_V_per_m2": -4.6, "asymmetry": 0.13, "isotope": "99Tc", "quadrupole_coupling_size_MHz": 14.3, "highest_NQR_line_MHz": 2.39}, "Br1": {"Vzz_1e21_V_per_m2": 16.1, "asymmetry": 0.48, "Vzz_axis": "towards a neighbouring Pb", "isotope": "79Br", "quadrupole_coupling_size_MHz": 120, "highest_NQR_line_MHz": 62.2}, "Br2": {"Vzz_1e21_V_per_m2": 33.9, "asymmetry": 0.06, "Vzz_axis": "towards a neighbouring Tc", "isotope": "79Br", "quadrupole_coupling_size_MHz": 253, "highest_NQR_line_MHz": 127}, "Br3": {"Vzz_1e21_V_per_m2": 28.0, "asymmetry": 0.82, "Vzz_axis": "towards a neighbouring Tc", "isotope": "79Br", "quadrupole_coupling_size_MHz": 209, "highest_NQR_line_MHz": 116}}}, "ground_state": {"method": "r²SCAN+rVV10", "program": "dft", "energy_above_hull_meV_per_atom": 107, "magnetic_order": "antiferromagnetic"}, "notes_on_the_results": {"notes": ["By Löwdin's projections, Br1's p orbital along the axis of Vzz holds 1.69 electrons, and the two across it 1.87 each on average; Br2's p orbital along the axis of Vzz holds 1.57 electrons, and the two across it 1.88 each on average; Br3's p orbital along the axis of Vzz holds 1.61 electrons, and the two across it 1.84 each on average. These counts move charge from anions to cations, so they compare only between sites with like neighbours, and to about 0.03 electron. In our tests such counts followed large changes of a gradient, but not always those of about 10%.", "Where the asymmetry is near 1, Vzz's sign and axis say little."]}, "run_times": {"this_property": ["r²SCAN+rVV10 single point with electric field gradients (24 atoms, 60 k-points, spin-polarised): 70 s on 16 vCPUs (Intel Xeon).", "r²SCAN+rVV10 single point (24 atoms, 60 k-points, spin-polarised): 82 s on 16 vCPUs (Intel Xeon).", "Together these used 41 vCPU-minutes."]}}